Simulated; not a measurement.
{"formula": "Mn2ZnAs2", "space_group": "C2", "property": "an insulator's band gap by Slater's half-occupation idea, a semilocal stand-in for GW", "method": {"name": "the DFT-1/2 method, starting from the crystal as relaxed in r²SCAN", "program": "VASP 6.6.1; Quantum ESPRESSO 7.5 for the free atoms' tabulated potentials", "run_in": "PBEsol-1/2", "in_general": "Ferreira, Marques and Teles's method (2008) adds to PBEsol the change in an atom's potential on losing half an electron, cut off to give the widest gap. It is self-consistent, without spin–orbit coupling. Against Tran and Blaha's measured gaps (2017), ours average 0.3 eV too wide for 32 semiconductors (at worst 1.0), and too narrow for five wide-gap oxides (0.5), seven wide-gap halides (1.0), and copper(I) oxide and halides (0.9). Quantum ESPRESSO's atomic code gives that change in the potential, and VASP the levels. Our own scripts trim the change, add it to the PAW data, choose the shells and radii, and find the band edges.", "caveats": ["The method is poor for magnets. In our tests the gaps of Fe₂O₃, MnO and NiO lay 0.6, 1.6 and 3.3 eV under the measured ones, Cr₂O₃'s wasn't widened, and CoO's and EuO's stayed closed. Both spins have the same correction here, but Doumont, Tran and Blaha (2019) did little better on the first five with one that depends on the spin. It can also err the other way: ferromagnetic GdN got a least direct gap of 1.9 eV, for a measured optical gap of 0.9 (Trodahl et al., 2007).", "Its base functional and its rule for d shells were kept here partly because the alternatives overshot measured gaps further, and this crystal may have been among those compared.", "This follows a structure of 1991, with all the Zn in octahedra. The real crystal may have Zn and Mn mixed."]}, "notes": ["In plain PBEsol, the valence top's projection on the atoms' orbitals is 65% Mn d and 28% As p. Half an electron was taken from each of Mn 3d and As 4p.", "The method is poor for magnets. In our tests the gaps of Fe₂O₃, MnO and NiO lay 0.6, 1.6 and 3.3 eV under the measured ones, Cr₂O₃'s wasn't widened, and CoO's and EuO's stayed closed. Both spins have the same correction here, but Doumont, Tran and Blaha (2019) did little better on the first five with one that depends on the spin. It can also err the other way: ferromagnetic GdN got a least direct gap of 1.9 eV, for a measured optical gap of 0.9 (Trodahl et al., 2007)."], "caution": "Some of these results are doubtful; see the notes after them.", "values": {"band_gap_in_PBEsol-1/2_in_eV": 0.71, "excess_of_the_least_direct_gap_over_the_band_gap_in_PBEsol-1/2_in_eV": 0.05}, "structure": {"cell": {"a": 6.626, "b": 4.449, "c": 6.719, "beta": 100.05}, "sites": [["Mn", "4c", 0.1672, 0, 0.3729], ["Zn", "2a", 0, 0.2421, 0], ["As", "4c", 0.2207, 0.013, 0.7603]], "relaxed_in": "r²SCAN", "starting_structure": "a calculated one from the Materials Project"}, "notes_on_the_results": {"notes": ["Band gap in PBEsol-1/2, by VASP, on the structure and in the magnetic order that r²SCAN gave: 0.71 eV, indirect. The least direct gap is 0.75 eV. That is in the zone of the magnetic cell, which is twice as large as the crystal's primitive cell and folds its bands. It began from free atoms with the ground state's moments, so a shell that has a choice of orbitals may have filled others than the ground state's.", "The radii were scanned on a coarser k-mesh, where plain PBEsol gives a gap of 0.20 eV. Each shell was scanned with the other kept shells corrected. With Mn 3d's potential cut off at 0.56, 0.66 and 0.77 Å, the gap is 0.70, 0.71 and 0.69 eV, against 0.64 without it, so 0.64 Å was taken, at the peak of a curve through those. With As 4p's potential cut off at 1.65, 1.93 and 2.26 Å, the gap is 0.65, 0.71 and 0.65 eV, against 0.27 without it, so 1.92 Å was taken, at the peak of a curve through those.", "With the correction, the projection is 58% Mn d and 35% As p at the valence top, and 78% Mn d at the conduction bottom. Both edges have much Mn d in them. The correction lowers all of a shell's orbitals alike, so the method is unreliable for such a gap.", "Band gap in r²SCAN itself, by our DFT code in the ground state: 0.62 eV, indirect.", "Moments within atomic spheres in PBEsol-1/2: Mn 3.90 μB (r²SCAN has 3.95)."], "on_the_method": {"caveats": ["The least direct gap is 0.75 eV. That is in the zone of the magnetic cell, which is twice as large as the crystal's primitive cell and folds its bands. It began from free atoms with the ground state's moments, so a shell that has a choice of orbitals may have filled others than the ground state's.", "With the correction, the projection is 58% Mn d and 35% As p at the valence top, and 78% Mn d at the conduction bottom. Both edges have much Mn d in them. The correction lowers all of a shell's orbitals alike, so the method is unreliable for such a gap."]}}, "run_times": {"this_calculation": ["VASP, PBEsol-1/2 ground state and band-edge search, with the coarser runs that choose the correction (10 atoms, 120 k-points, spin-polarised): 45 min on 16 vCPUs (AMD EPYC)."]}}